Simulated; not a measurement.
{"formula": "La3GeC", "space_group": "Pmc2_1", "property": "plasma frequency and Fermi velocity", "method": {"name": "r²SCAN", "program": "The DFT code and BoltzTraP2 26.3.1", "known_error": "In our tests on 28 metals, its plasma frequencies missed the measured ones by 13% in the median and were mostly too high, most of all in the magnets Fe and FeSn, at 1.7 and 2.6 times the measured."}, "notes": ["BoltzTraP2 interpolated the bands from 882 irreducible k-points. The sums over the Fermi surface are at 300 K, without spin–orbit coupling. The plasma frequency is Drude's, unscreened. All electrons are taken to have one mean free path λ, which isn't calculated. Correlations that make electrons heavier are left out."], "values": {"plasma_frequency_eV": 2.65, "rms_fermi_velocity_1e5_m_per_s": 3.25, "resistivity_times_mean_free_path_1e-16_ohm_m2": 24.3, "lowest_plasma_frequency_eV": 2.25, "highest_plasma_frequency_eV": 3.14, "resistivity_times_mean_free_path_along_best_axis_1e-16_ohm_m2": 17.3, "resistivity_times_mean_free_path_along_worst_axis_1e-16_ohm_m2": 33.3}, "structure": {"cell": {"a": 5.248, "b": 7.172, "c": 7.164}, "sites": [["La", "2a", 0, 0.045, 0], ["La", "2a", 0, 0.4346, 0.39], ["La", "2b", 0.5, 0.2546, 0.7168], ["Ge", "2b", 0.5, 0.2323, 0.2148], ["C", "2a", 0, 0.2596, 0.7115]], "relaxed_in": "r²SCAN", "starting_structure": "a calculated one from the Alexandria database"}, "ground_state": {"method": "r²SCAN", "program": "dft", "energy_above_hull_meV_per_atom": 90, "magnetic_order": "none"}, "notes_on_the_results": {"notes": ["The plasma frequency is 3.14 eV along a, 2.48 along c and 2.25 along b, with a root mean square of 2.65. On their own k-mesh, these sums have 0.69 states per eV and atom at the Fermi level.", "The resistivity times λ is 17.3 × 10⁻¹⁶ Ω m² along a, 28.1 along c and 33.3 along b, with a harmonic mean of 24.3."]}, "run_times": {"this_property": ["r²SCAN single point with band energies, 7 runs (10 atoms, 160 k-points): from 15 s (bands at 60 k-points) to 1.9 min (bands at 882 k-points) on 16 vCPUs (Intel Xeon), summing to 6.5 min.", "BoltzTraP2, band interpolation and Boltzmann transport, 4 runs (10 atoms, 6 bands): from 2 s (60 irreducible k-points) to 6 s (882 irreducible k-points) on 4 vCPUs (AMD EPYC), summing to 13 s.", "Together these used 1.8 vCPU-hours."]}}